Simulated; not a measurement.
{"formula": "AgMnIn4S8", "space_group": "R3m", "property": "magnetocrystalline anisotropy and orbital moments", "method": {"name": "r²SCAN with spin–orbit coupling, in the projected form, by second variation, summed by tetrahedra", "program": "dft", "known_error": "On 20 ferromagnetic metals in our tests, given their measured structures and orders, it had the measured easy direction for 16 and the anisotropy constant within a factor of two for 10, but another order can reverse its sign. r²SCAN has no unique form for spins that can tilt. On 60 random magnets with small cells, in the DFT code but with smearing, older PAW data and coarser k-meshes, the spin–orbit part in its multicollinear form, which we trust less, differed from the projected form's by a median of 21%, and had the other sign for 6. In the projected form, second variation came within 10% of self-consistent runs for 56 of the 58 of those that had both."}, "notes": ["The anisotropy is for 0 K, and includes the dipolar energy. We haven't tested the orbital moments against measurements.", "An element's sites are numbered as they come in the structure.", "The remaining notes are on the crystal's structure and ground state.", "Without a U, r²SCAN can turn an insulating sulfide or selenide with moments into a metal, as r²SCAN did GaV₄S₈ in our tests, though most such metals had no gap in HSE06 either.", "r²SCAN can give a metal moments that are too large, or that the real one lacks, and can choose the wrong order."], "caution": "Some of these results are doubtful; see the notes after them.", "structure": {"cell": {"a": 7.628, "c": 18.514}, "sites": [["Ag", "3a", 0, 0, 0], ["Mn", "3a", 0, 0, 0.3742], ["In", "3a", 0, 0, 0.7569], ["In", "9b", 0.16, 0.84, 0.2146], ["S", "3a", 0, 0, 0.1364], ["S", "3a", 0, 0, 0.6211], ["S", "9b", 0.1517, 0.8483, 0.4628], ["S", "9b", 0.1815, 0.8185, 0.9656]], "relaxed_in": "r²SCAN", "starting_structure": "a calculated one from the Alexandria database"}, "values": {"anisotropy_constant_MJ_per_m3": 0.039, "anisotropy_energy_meV_per_magnetic_atom": 0.075, "easy_axis": "c", "direction_is_clear_of_the_k_point_error": false, "spin_magnetisation_T": 0.15, "orbital_moments_μB": {"spins along c": {"Ag": 0.009}, "spins along a": {"Ag": 0.009}}}, "ground_state": {"method": "r²SCAN", "program": "dft", "energy_above_hull_meV_per_atom": 23, "magnetic_order": "ferromagnetic"}, "notes_on_the_results": {"notes": ["Spin–orbit coupling is added to the collinear state by second variation. In r²SCAN the spin moments within atomic spheres are Ag −0.05, Mn 3.89, S4 −0.06 μB.", "The easy axis comes out as c. Spins at right angles to it, along a, cost 0.075 meV per magnetic atom more, so K = 0.0386 MJ/m³, to within about 0.0234 from the k-points and how they are summed. K is too near its error, so which direction is easier isn't settled.", "In meV per magnetic atom, the energy along a less that along c is made of +0.067 from spin–orbit coupling in second variation with smearing, +0.009 from removing the smearing and +0.000 from the dipolar fields between the atoms (without a sample's shape). Half the change in each element's spin–orbit energy is Ag +0.026, Mn +0.015, In +0.017, S +0.010. That splits what two elements cause together equally between them, and would add up to the first part if second order were exact.", "Orbital moments are means over a site's atoms, projected on orthogonalised (Löwdin) atomic orbitals, in second variation, and positive where parallel to the atom's spin.", "The anisotropy field 2|K|/M would be 0.65 T and the hardness 1.47, but no field, magnetic hardness or energy product is given as a value, since K's sign isn't settled.", "The dipolar part is summed over the spin density of the run without spin–orbit coupling. It leaves out each atom's field on itself, taking an atom to be all the points that lie nearest to it. With touching spheres as the atoms, it would be −0.001 meV per magnetic atom, in place of +0.000.", "In its projected form, r²SCAN sees the spin density only along the direction that is being tested, so a tilt of the spins away from that direction has no exchange field.", "The finest k-mesh has 1,000 points. The directions' energies are summed on it by tetrahedra, which have no smearing but converge more slowly with the k-mesh. The density, the spin and orbital moments and the elements' shares have a Gaussian smearing of 0.1 eV. The PAW data and the cutoff, of 528 eV, are the defaults of the DFT code.", "The remaining notes are on the crystal's structure and ground state.", "The Mn ions lie on a symmetry axis and, by a rough count from the net moment, may have their d level partly filled. Uniform strains that split it led to no clearly lower state, but no run started from a Jahn–Teller distortion that alternates from ion to ion. So r²SCAN could have missed a gap that needs such a distortion, or an order of the orbitals or charges."]}, "run_times": {"this_property": ["r²SCAN single point (14 atoms, 5×5×5 k-mesh, spin-polarised): 60 s on 4 vCPUs (Intel Xeon).", "NumPy and SciPy, dipolar sum over the spin density: 20 s on 4 vCPUs (Intel Xeon).", "r²SCAN single point with force-theorem magnetic anisotropy, continued from the converged state (14 atoms, 5×5×5 k-mesh, 10×10×10 k-mesh for the non-self-consistent bands, spin-polarised): 9.9 min on 4 vCPUs (Intel Xeon).", "Together these used 45 vCPU-minutes."]}}